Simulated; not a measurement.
{"formula": "TlPaWO6", "space_group": "Imma", "property": "effective masses", "method": {"name": "r²SCAN without spin–orbit coupling or phonons, as the bare bands' conductivity masses, averaged over each edge's carriers at 300 K", "program": "The DFT code and BoltzTraP2 26.3.1", "known_error": "We have no test on f bands, whose masses depend strongly on the functional."}, "notes": ["A carrier's mass is the harmonic mean over directions.", "The distance to the next band is the least at one k-point, among the states within 0.1 eV of the edge.", "In reality an actinide's 5f bands are much changed by spin–orbit coupling and by correlation, which are left out, so the figures for any edge that is made of them are only a rough guide.", "Coordinates of k are in the reciprocal axes of the conventional cell.", "The remaining notes are on the crystal's structure and ground state.", "Few compounds of Pa have been made, so a missing competing phase is likelier than usual.", "Where empty 5f levels set the gap, that in r²SCAN can be far narrower than a hybrid functional's, and we haven't tested it against measurement.", "With spin–orbit coupling a gap in r²SCAN is usually too narrow, so it needn't be nearer the real one than the gap without."], "structure": {"cell": {"a": 7.377, "b": 7.851, "c": 11.015}, "sites": [["Tl", "4e", 0, 0.25, 0.6762], ["Pa", "4a", 0, 0, 0], ["W", "4c", 0.25, 0.25, 0.25], ["O", "4e", 0, 0.25, 0.2954], ["O", "4e", 0, 0.25, 0.9154], ["O", "16j", 0.2007, 0.0765, 0.1332]], "relaxed_in": "r²SCAN", "starting_structure": "a calculated one from the Alexandria database"}, "values": {"electron_mass_mₑ": 0.97, "electron_masses_by_direction_mₑ": {"along a": 0.67, "along c": 0.96, "along b": 1.8}, "electron_density_of_states_mass_mₑ": 3.4, "effective_density_of_conduction_states_at_300_K_per_cm3": 1.6e+20, "conduction_bottom_at": "zone-boundary point k = (0, 0, 1)", "distance_to_the_next_conduction_band_eV": 0.0, "hole_mass_mₑ": 2.2, "hole_masses_by_direction_mₑ": {"along b": 1.3, "along a": 2.2, "along c": 8.9}, "hole_density_of_states_mass_mₑ": 4.1, "effective_density_of_valence_states_at_300_K_per_cm3": 2.1e+20, "valence_top_at": "zone-boundary point k = (0, 0.5, 0.5)", "distance_to_the_next_valence_band_eV": 0.15}, "ground_state": {"method": "r²SCAN", "program": "dft", "energy_above_hull_meV_per_atom": 79, "magnetic_order": "none"}, "notes_on_the_results": {"notes": ["Two bands meet at the conduction bottom, to within 5 meV."]}, "run_times": {"this_property": ["r²SCAN single point with band energies, 6 runs (18 atoms, 3×3×3 k-mesh): from 7 s (bands at 38 k-points) to 26 s (bands at 255 k-points) on 16 vCPUs, summing to 1.7 min.", "BoltzTraP2, band interpolation and Boltzmann transport (18 atoms, 6 bands, 578 irreducible k-points): 14 s on 4 vCPUs (AMD EPYC).", "Together these used 28 vCPU-minutes."]}}